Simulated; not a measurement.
{"formula": "YBiO4", "space_group": "C2/c", "property": "vacancy", "of": {"defect": "Bi vacancy", "charge": 0}, "method": {"name": "r²SCAN supercell, relaxed in a fixed cell", "program": "dft", "known_error": "In 25 pure metals the vacancy's energy was 0.3 eV from the measured one on average and up to 1.1 eV off, and five vacancies other than O's in compounds with a gap were 0.2 to 1.1 eV too low; no alloy or metallic compound was checked, and of magnetic compounds only two oxides, whose O vacancies were 0.3 and 0.9 eV too high."}, "notes": ["It is in a supercell of 60 atoms that repeats every 10.0 Å.", "In the compound the chemical potential of Bi is at most its element's, and wherever it is lower, the vacancy costs less by as much.", "Only the neutral defect was calculated, though in a crystal with a gap a charged one may cost less.", "The values leave out spin–orbit coupling.", "The remaining notes are on the crystal's structure and ground state.", "The gap in r²SCAN is typically 20 to 30% too narrow, by our tests."], "values": {"formation_energy_with_its_atom_put_in_its_element_eV": 6.37, "the_same_with_no_atom_moved_eV": 11.18, "element_as": "rhombohedral Bi (space group R-3m)", "change_of_net_moment_muB": 1.0}, "structure": {"cell": {"a": 7.217, "b": 11.112, "c": 5.237, "beta": 131.08}, "sites": [["Y", "4e", 0, 0.1353, 0.25], ["Bi", "4e", 0, 0.6034, 0.25], ["O", "8f", 0.1755, 0.2822, 0.6691], ["O", "8f", 0.2466, 0.4721, 0.2342]], "relaxed_in": "r²SCAN", "starting_structure": "a calculated one from the Open Quantum Materials Database"}, "ground_state": {"method": "r²SCAN", "program": "dft", "energy_above_hull_meV_per_atom": 0, "magnetic_order": "none"}, "notes_on_the_results": {"notes": ["Relaxing moves the nearest atoms: 6 O by between 1.39 Å inwards and 0.44 Å outwards. That counts only the distance from the site, and the whole move is up to 2.19 Å. The distances that shorten by 0.4 Å or more, to under 3.6 Å, are 1 O–O from 3.16 to 1.33 Å, 1 O–O from 3.39 to 1.35 Å, 1 O–Y from 5.24 to 3.44 Å, 1 O–Y from 4.31 to 3.45 Å, 1 O–Y from 4.58 to 3.46 Å, 1 Bi–O from 5.35 to 3.35 Å and 3 more, which may include new bonds.", "The crystal's gap in r²SCAN is 1.23 eV, and the vacancy leaves no level deep in it, and no free electrons or holes. Its filled levels lie up to about 0.2 eV above the valence band.", "One Bi lies 6.6 Å away, about as far as the supercell reaches, yet its bond to one O, which is 6.0 Å from the defect, goes from 2.35 to 2.46 Å. So the distortion may be that of the defect and its copies together, and a lone one's may differ. A learned potential (PET-OMat) gave DFT its first guess. It also pushed the atoms around this vacancy to look for other minima, and the lowest that it reached in that way led DFT to the form that counts. Such a search can miss a still lower one. Seven further starting structures for DFT had a new bond between two of the vacancy's anions, or one anion moved into the empty site. Those gave no clearly lower form. Also relaxed: the same site from a starting structure with bonded anions, 0.10 eV higher (its largest move is O's 2.32 Å, its shortest new contact is O–O at 1.34 Å and its highest filled level lies about 0.5 eV above the valence band); the same site from its first guess, 0.14 eV higher (its largest move is O's 1.09 Å, its shortest new contact is O–O at 1.31 Å and its highest filled level lies about 0.7 eV above the valence band); the same site from a starting structure with bonded anions, 1.78 eV higher (its largest move is O's 2.08 Å, its shortest new contact is O–O at 1.29 Å and its highest filled level lies about 0.4 eV above the valence band); the same site from a starting structure with bonded anions, 1.80 eV higher; the same site from a starting structure with bonded anions, 1.97 eV higher; the same site from the undistorted crystal, 3.85 eV higher."]}, "run_times": {"this_property": ["The learned potential PET-OMat, relaxations of a supercell with a vacancy (59 atoms, 1 defect position): 96 s on 16 vCPUs (AMD EPYC).", "r²SCAN relaxation in a fixed cell, 22 runs (2×2×2 k-mesh): from 14 s (59 atoms, 7 steps) to 3.2 min (59 atoms, spin-polarised, 24 steps) on 16 vCPUs, summing to 21 min.", "r²SCAN single point, 24 runs (59 atoms, spin-polarised): from 11 s (2×2×2 k-mesh) to 56 s (24 k-points) on 16 vCPUs, summing to 11 min.", "r²SCAN single point, 2 runs (12 atoms): 12 s (40 k-points) and 18 s (120 k-points) on 4 vCPUs (Intel Xeon).", "Together these used 8.9 vCPU-hours.", "Its runs, timed or not, include those on the perfect crystal, but not any shared ones behind its element's energy."]}}